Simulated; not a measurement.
{"formula": "Ho2S3", "space_group": "P2_1/m", "property": "Bader charges", "method": {"name": "r²SCAN, with Bader's analysis of the density", "program": "our DFT code", "known_error": "In our tests on ten compounds of lanthanides with 4f in the core, our DFT code's charge on the lanthanide was 0.03 to 0.08 e higher than VASP's, and no other element's differed by more."}, "notes": ["Sites are numbered by element in the order of the structure's list, and are given only where an element's atoms differ by 0.05 e or more.", "A Bader charge is not an oxidation state: in a salt it's usually smaller, and in an alloy it also counts how the atoms share the space.", "Our own script averages the atoms' charges, and gives any maximum of the density on a bond between two like atoms of a non-metal or metalloid to those atoms.", "The remaining notes are on the crystal's structure and ground state.", "Ho is calculated as trivalent, with its 4f electrons held in the core, so their moment and levels are left out. Its PAW file is pslibrary's, regenerated with an added f projector that was set by agreement with VASP.", "The gap in r²SCAN is typically 20 to 30% too narrow, by our tests."], "caution": "The crystal's structure or ground state is in some doubt; see the notes after the results.", "structure": {"cell": {"a": 10.125, "b": 3.997, "c": 17.544, "beta": 98.63}, "sites": [["Ho", "2e", 0.0133, 0.25, 0.1009], ["Ho", "2e", 0.3112, 0.25, 0.4798], ["Ho", "2e", 0.3124, 0.25, 0.7794], ["Ho", "2e", 0.3757, 0.25, 0.0699], ["Ho", "2e", 0.67, 0.25, 0.7184], ["Ho", "2e", 0.9513, 0.25, 0.3852], ["S", "2e", 0.1325, 0.25, 0.9687], ["S", "2e", 0.1814, 0.25, 0.3185], ["S", "2e", 0.231, 0.25, 0.6272], ["S", "2e", 0.4479, 0.25, 0.9247], ["S", "2e", 0.4929, 0.25, 0.2321], ["S", "2e", 0.5488, 0.25, 0.5758], ["S", "2e", 0.7896, 0.25, 0.8686], ["S", "2e", 0.8623, 0.25, 0.2177], ["S", "2e", 0.8845, 0.25, 0.5326]], "relaxed_in": "r²SCAN", "starting_structure": "a calculated one from the Materials Project"}, "values": {"mean_charges_e": {"Ho": 1.98, "S": -1.32}, "charges_of_unlike_sites_e": {"S1": -1.3, "S2": -1.31, "S3": -1.3, "S4": -1.29, "S5": -1.36, "S6": -1.29, "S7": -1.38, "S8": -1.33, "S9": -1.33}, "mean_basin_volumes_Å3": {"Ho": 15.4, "S": 28.8}}, "ground_state": {"method": "r²SCAN", "program": "our DFT code", "energy_above_hull_meV_per_atom": 8, "magnetic_order_without_4f_moments": "none"}, "notes_on_the_results": {"notes": ["The remaining notes are on the crystal's structure and ground state.", "The crystal lies 8 meV per atom above another structure of this formula, one built by analogy with a form of Tm₂S₃, in space group Ia-3."]}, "run_times": {"this_property": ["Our DFT code, r²SCAN single point with Bader charges (30 atoms, 60 k-points): 24 s on 16 vCPUs (AMD EPYC)."]}}